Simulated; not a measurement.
{"series": "Core levels after adsorption of the compounds MF6 on bare α-Al₂O₃(0001)", "what_changes": "the central atom M", "about": "These values are gathered from the members' own records, and the series may have further members that aren't given here. A pair of members is compared in the methods that have both. The methods disagree on it if two put it in opposite orders, each by more than any stated margin, and it's otherwise too close to tell if one is within that margin. Signs are counted likewise. A percentage is null where the mean size is within the margin. Agreement between methods doesn't show that they're right.", "quantities": [{"quantity": "F 1s binding energy from the clean face's vacuum level, in eV", "methods_and_checks": ["Plane-wave PAW DFT in VASP 6.6.1, as the difference of total energies with and without a core hole, corrected on a surface for the hole's periodic images. Each functional takes the same structure, which r²SCAN+rVV10 in our DFT code relaxed, mostly from a learned potential's proposal. Each element's binding energies are tied to one measured line, so the functionals' agreement on their size shows little, and it's their changes between members that test them. The runs have a frozen core, and on our test molecules r²SCAN's 2p shifts of Al, Si, P and S were on average 6 to 7% larger than all-electron PySCF's, by up to 0.6 eV, and some metals' were off by as large a share or more. A small shift whose initial- and final-state parts nearly cancel can be off by a larger one. A member with unlike atoms of an element gives the sort that its note names. Unless the quantity names an element, that atom can be of another element from one member to the next, as the one that binds comes first. Outside metals each face has its own zero, its vacuum level, so a change of binding energy between faces includes that of their potentials, and spectra wouldn't show it as it stands. Members can differ in their site and coverage, and their own records have the known errors."], "members": [{"member": "SF6", "note": "1s of F in SF6, bonded to S, and to Al of the surface; its own record has a doubt; its sort is unchecked against measurements. Its energy was slow to settle, probably as electrons drifted into a level that the hole pulls down, so every functional's value may include some or all of that transfer. Its values, but for PBEsol's, are from a second start, which stops sooner, with less transfer of electrons, and where a transfer is real the first may be the better.", "HSE06": 694.48, "PBEsol": 694.29}, {"member": "MoF6", "note": "1s of F in MoF6, bonded to Mo, and to Al of the surface; its own record has a doubt; its sort is unchecked against measurements", "r²SCAN": 691.0, "HSE06": 691.01, "PBEsol": 690.95}, {"member": "WF6", "note": "1s of F in WF6, bonded to W, and to Al of the surface; the mean of 1 at 691.28 and 1 at 691.65 in r²SCAN; its own record has a doubt; its sort is unchecked against measurements", "r²SCAN": 691.47, "HSE06": 691.44, "PBEsol": 691.4}]}, {"quantity": "shift from the substrate's own line, of a surface atom that the species has changed, in eV", "methods_and_checks": ["Plane-wave PAW DFT in VASP 6.6.1, as the difference of total energies with and without a core hole, corrected on a surface for the hole's periodic images. Each functional takes the same structure, which r²SCAN+rVV10 in our DFT code relaxed, mostly from a learned potential's proposal. Each element's binding energies are tied to one measured line, so the functionals' agreement on their size shows little, and it's their changes between members that test them. The runs have a frozen core, and on our test molecules r²SCAN's 2p shifts of Al, Si, P and S were on average 6 to 7% larger than all-electron PySCF's, by up to 0.6 eV, and some metals' were off by as large a share or more. A small shift whose initial- and final-state parts nearly cancel can be off by a larger one. A member with unlike atoms of an element gives the sort that its note names. Unless the quantity names an element, that atom can be of another element from one member to the next, as the one that binds comes first. Outside metals each face has its own zero, its vacuum level, so a change of binding energy between faces includes that of their potentials, and spectra wouldn't show it as it stands. Members can differ in their site and coverage, and their own records have the known errors."], "members": [{"member": "SF6", "note": "2p3/2 of surface Al bonded to 3 O, and to F of the species; its sort is unchecked against measurements", "r²SCAN": 0.36, "HSE06": 0.44, "PBEsol": 0.44}, {"member": "MoF6", "note": "1s of surface O bonded to Al, and to Mo of the species; its own record has a doubt; its sort is unchecked against measurements. Its energy was slow to settle, probably as electrons drifted into a level that the hole pulls down, so every functional's value may include some or all of that transfer. Its values, but for PBEsol's, are from a second start, which stops sooner, with less transfer of electrons, and where a transfer is real the first may be the better.", "HSE06": 1.94, "PBEsol": 1.58}, {"member": "WF6", "note": "1s of surface O bonded to 2 Al, and to W of the species; its own record has a doubt; its sort is unchecked against measurements. Its energy was slow to settle, probably as electrons drifted into a level that the hole pulls down, so every functional's value may include some or all of that transfer.", "r²SCAN": 1.87, "HSE06": 2.02, "PBEsol": 1.77}]}]}